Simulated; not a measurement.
{"formula": "NH4FeCl4", "space_group": "I4_1/a", "property": "effective masses", "method": {"name": "r²SCAN+U+rVV10 without spin–orbit coupling or phonons, as the bare bands' conductivity masses, averaged over each edge's carriers at 300 K", "program": "The DFT code and BoltzTraP2 26.3.1"}, "notes": ["A carrier's mass is the harmonic mean over directions.", "The distance to the next band is the least at one k-point, among the states within 0.1 eV of the edge.", "The masses are averaged over magnetic domains.", "The moments are held in their order, which a real crystal may have lost at 300 K. Another order, even of nearly the same energy, can halve or double a heavy mass.", "These masses can depend strongly on the U, and with the same U two codes differed by a quarter in one of our tests. Real carriers in such a crystal may hop as small polarons, which are left out.", "The remaining notes are on the crystal's structure and ground state.", "In our tests on five chlorides and bromides, the gap in r²SCAN with a U was up to 1.5 eV too narrow.", "r²SCAN+U+rVV10 can choose the wrong magnetic order, or give one to a crystal that really has none."], "caution": "Some of these results are doubtful; see the notes after them.", "values": {"electron_mass_mₑ": 38, "electron_masses_by_direction_mₑ": {"in the ab plane": 42, "along c": 32}, "electron_density_of_states_mass_mₑ": 18, "effective_density_of_conduction_states_at_300_K_per_cm3": 2e+21, "distance_to_the_next_conduction_band_of_its_spin_eV": 0.0, "hole_mass_mₑ": 7.4, "hole_masses_by_direction_mₑ": {"in the ab plane": 5.8, "along c": 17}, "hole_density_of_states_mass_mₑ": 5.8, "effective_density_of_valence_states_at_300_K_per_cm3": 3.5e+20, "distance_to_the_next_valence_band_of_its_spin_eV": 0.0}, "structure": {"origin_choice": 2, "cell": {"a": 6.77, "c": 15.27}, "sites": [["N", "4a", 0, 0.25, 0.125], ["H", "16f", 0.0349, 0.1319, 0.1641], ["Fe", "4b", 0, 0.25, 0.625], ["Cl", "16f", 0.1401, 0.485, 0.7045]], "relaxed_in": "r²SCAN+U+rVV10 (U = 2.5 eV on Fe)", "starting_structure": "a calculated one, made by putting other elements into a structure from the Materials Project or the Crystallography Open Database and relaxing it with the learned potential PET-OMat"}, "ground_state": {"method": "r²SCAN+U+rVV10", "program": "dft", "energy_above_hull_meV_per_atom": 0, "magnetic_order": "antiferromagnetic"}, "notes_on_the_results": {"notes": ["The magnetic cell is twice as large as the crystal's primitive cell. That folds the bands, so the next band can be the same one, brought from another wavevector.", "The interpolation failed our checks on a uniform k-mesh of 90 points, so these masses are from one of 240, with any finer points near the band edges."], "on_the_method": {"known_error": "We have no test on magnets or on crystals of molecules or on bands as narrow as its electrons' and holes', whose masses depend strongly on the functional and the U, and whose real carriers often hop as small polarons."}}, "run_times": {"this_property": ["r²SCAN+U+rVV10 single point with band energies, 12 runs (40 atoms, 64 k-points, spin-polarised): from 64 s (bands at 33 k-points) to 4.9 min (bands at 320 k-points) on 16 vCPUs (Intel Xeon), summing to 32 min.", "BoltzTraP2, band interpolation and Boltzmann transport, 2 runs (40 atoms, 46 bands): 10 s (234 irreducible k-points) and 29 s (923 irreducible k-points) on 4 vCPUs (AMD EPYC).", "Together these used 8.5 vCPU-hours."]}}